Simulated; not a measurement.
{"formula": "RbNaCdCl4", "space_group": "P2_1/m", "property": "electric field gradients and quadrupole couplings", "method": {"name": "r²SCAN+rVV10", "program": "dft", "known_error": "In our tests on 74 crystals, 83 quadrupole couplings of various elements lay typically 10% from the measured ones, and within 25% four times in five, though small ones can be far off."}, "notes": ["The gradients are for atoms at rest. Vzz is the tensor's principal value of largest size. A coupling is the size of eQVzz/h, for the isotope's tabulated quadrupole moment Q (Stone, IAEA, INDC(NDS)-0833, 2021). A site's number counts its element's sites in the structure's order.", "The remaining notes are on the crystal's structure and ground state.", "The gap of a halide in r²SCAN+rVV10 is typically 25 to 35% too narrow, by our tests."], "structure": {"cell": {"a": 6.907, "b": 6.975, "c": 8.7, "beta": 106.44}, "sites": [["Rb", "2e", 0.228, 0.25, 0.0462], ["Na", "2e", 0.2011, 0.25, 0.5496], ["Cd", "2e", 0.7528, 0.25, 0.6623], ["Cl", "2e", 0.5027, 0.25, 0.4022], ["Cl", "2e", 0.5839, 0.25, 0.8746], ["Cl", "4f", -0.0138, 0.4931, 0.2857]], "relaxed_in": "r²SCAN+rVV10", "starting_structure": "a calculated one from the Alexandria database"}, "values": {"sites": {"Rb": {"Vzz_1e21_V_per_m2": -3.14, "asymmetry": 0.18, "isotope": "87Rb", "quadrupole_coupling_size_MHz": 10.1, "highest_NQR_line_MHz": 5.1}, "Na": {"Vzz_1e21_V_per_m2": -0.73, "asymmetry": 0.27, "isotope": "23Na", "quadrupole_coupling_size_MHz": 1.84, "highest_NQR_line_MHz": 0.929}, "Cd": {"Vzz_1e21_V_per_m2": 5.56, "asymmetry": 0.67}, "Cl1": {"Vzz_1e21_V_per_m2": 10.4, "asymmetry": 0.11, "Vzz_axis": "towards a neighbouring Cd", "isotope": "35Cl", "quadrupole_coupling_size_MHz": 20.6, "highest_NQR_line_MHz": 10.3}, "Cl2": {"Vzz_1e21_V_per_m2": 9.79, "asymmetry": 0.08, "Vzz_axis": "towards a neighbouring Cd", "isotope": "35Cl", "quadrupole_coupling_size_MHz": 19.3, "highest_NQR_line_MHz": 9.68}, "Cl3": {"Vzz_1e21_V_per_m2": 7.72, "asymmetry": 0.17, "Vzz_axis": "towards a neighbouring Cd", "isotope": "35Cl", "quadrupole_coupling_size_MHz": 15.3, "highest_NQR_line_MHz": 7.67}}}, "ground_state": {"method": "r²SCAN+rVV10", "program": "dft", "energy_above_hull_meV_per_atom": 95, "magnetic_order": "none"}, "notes_on_the_results": {"notes": ["By Löwdin's projections, Cl1's p orbital along the axis of Vzz holds 1.81 electrons, and the two across it 1.95 each on average; Cl2's p orbital along the axis of Vzz holds 1.82 electrons, and the two across it 1.95 each on average; Cl3's p orbital along the axis of Vzz holds 1.84 electrons, and the two across it 1.94 each on average. These counts move charge from anions to cations, so they compare only between sites with like neighbours, and to about 0.03 electron. In our tests an imbalance of under 0.2 electron followed the gradient poorly."]}, "run_times": {"this_property": ["r²SCAN+rVV10 single point with electric field gradients (14 atoms, 96 k-points): 11 s on 16 vCPUs (Intel Xeon).", "r²SCAN+rVV10 single point (14 atoms, 96 k-points): 16 s on 16 vCPUs (Intel Xeon).", "Together these used 7.2 vCPU-minutes."]}}